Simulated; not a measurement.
{"material": "amorphous Al₅₉Si₄₁ oxide", "nominal_atomic_percent": {"Al": 21.81, "O": 63.03, "Si": 15.16}, "how_its_cells_were_made": "The learned potential PET-MAD-S 1.6 cooled 6 melts of about 100 atoms (starting temperature 3800 to 4400 K) at 83 to 97 K/ps, with its pressure corrected to DFT's, to 45% of their starting temperature, and then to 300 K in a few ps. VASP, in r²SCAN+rVV10 without spin, then relaxed each glass's atoms and volume at 0 K. Springs kept the hot anions from pairing. So fast a quench leaves more disorder than a real glass has, and the composition may really crystallise or unmix.", "cell": "Number 6 of 6. One cell's values scatter about the glass's.", "atoms_in_the_cell": {"Al": 22, "O": 63, "Si": 15}, "structure": {"method": "A learned potential's quench, last relaxed in r²SCAN+rVV10 by our DFT code.", "cubic_cell_side_angstrom": 10.823, "positions_angstrom": {"Al": [[5.94, 9.61, 8.82], [5.67, 5.12, 10.05], [6.28, 8.81, 0.92], [5.65, 1.46, 7.41], [8.84, 7.9, 4.24], [3.95, 7.21, 1.16], [3.74, 0.49, 9.96], [10.58, 7.12, 8.48], [7.46, 3.63, 0.48], [10.71, 1.27, 5.79], [0.19, 6.84, 5.73], [2.44, 5.38, 6.53], [8.09, 3.08, 7.08], [3.55, 4.66, 1.52], [7.44, 7.91, 7.08], [0.32, 4.26, 8.36], [10.14, 9.42, 6.07], [4.38, 8.86, 3.62], [1.13, 9.53, 4.01], [6.37, 3.47, 3.06], [5.09, 3.55, 5.48], [2.19, 6.79, 3.53]], "O": [[5.53, 2.27, 4.25], [6.87, 4.81, 1.8], [7.34, 6.79, 3.57], [9.59, 0.15, 6.87], [5.68, 8.3, 7.6], [2.71, 1.9, 10.14], [5.75, 3.35, 10.46], [5.16, 0.36, 8.78], [9.67, 6.24, 4.61], [9.33, 2.64, 5.73], [1.72, 6.19, 5.11], [5.5, 8.8, 10.24], [6.92, 6.56, 6.08], [10.73, 8.08, 7.01], [0.53, 5.73, 7.22], [2.59, 8.54, 3.76], [9.81, 3.0, 8.11], [0.79, 8.0, 9.5], [4.58, 3.33, 2.01], [3.32, 3.87, 5.73], [0.76, 6.4, 2.68], [8.04, 3.38, 3.63], [1.29, 2.13, 6.34], [7.58, 1.56, 7.98], [4.92, 8.39, 2.0], [7.08, 10.25, 1.31], [9.31, 0.58, 1.87], [10.42, 1.64, 3.86], [7.68, 9.76, 8.32], [6.23, 3.09, 6.72], [0.72, 1.88, 1.31], [0.48, 3.04, 9.87], [10.73, 8.35, 4.57], [8.54, 7.16, 8.38], [0.61, 10.51, 5.4], [5.01, 7.52, 4.52], [4.68, 0.9, 0.59], [9.59, 0.71, 9.4], [8.47, 8.67, 5.81], [3.33, 7.67, 8.82], [4.51, 5.7, 0.38], [2.57, 7.9, 0.52], [2.64, 10.01, 9.73], [5.44, 5.94, 8.62], [7.39, 0.44, 3.76], [3.9, 1.92, 7.24], [8.69, 9.1, 3.04], [3.43, 6.08, 2.55], [6.04, 0.4, 6.07], [10.55, 4.08, 3.6], [5.72, 4.83, 4.38], [8.09, 4.72, 7.61], [4.82, 10.49, 3.88], [2.14, 4.03, 0.82], [7.23, 7.34, 0.97], [10.07, 5.48, 9.29], [3.83, 6.37, 6.71], [9.19, 5.85, 2.02], [0.92, 10.49, 2.64], [8.86, 2.89, 10.71], [2.09, 4.01, 7.84], [7.5, 5.15, 10.15], [6.77, 2.34, 1.61]], "Si": [[5.94, 0.64, 4.5], [2.3, 8.45, 9.85], [5.29, 2.3, 0.9], [8.45, 5.58, 8.87], [9.46, 3.0, 4.13], [4.54, 7.09, 7.95], [2.64, 2.78, 6.84], [1.63, 2.66, 0.2], [10.8, 0.91, 2.35], [9.82, 2.31, 9.61], [10.31, 5.62, 3.17], [8.09, 10.49, 2.49], [8.58, 0.28, 8.17], [6.14, 6.42, 4.72], [7.63, 6.25, 2.01]]}}, "density": {"method": "The volume that VASP's r²SCAN+rVV10 gave after the learned potential's quench.", "known_error": "It was 4% from the measured density (root mean square) in 45 oxide glasses and dense films.", "g_per_cm3": 2.65}, "thermal_conductivity": {"method": "Calculated by the harmonic theory of Allen and Feldman, in r²SCAN+rVV10 without spin, by our plane-wave PAW DFT code. That relaxed the cell's atoms again at its volume, to 0.003 eV/Å, and found its force constants by perturbation theory, at 500 eV and Γ. They were interpolated to 4×4×4 wavevectors, with the long-ranged forces of the Born charges. A mode's diffusivity sums its couplings to the others by the heat flux, and we gave that sum's delta function a Gaussian's standard deviation of 1.5 meV, which is four spacings of the lower half of the modes. The modes have Bose–Einstein statistics, and the structure is frozen at every temperature. Anharmonicity, the long free paths of sound waves, any electrons' heat and a film's interfaces are left out.", "known_error": "It usually reads low, and it failed its check on films. For about 55 bulk oxide glasses at room temperature, it gave a median 0.8 of the measured value, and 0.65 to 1.1 for eight in ten. About a quarter of those were measured as diffusivities, which we multiplied by our own heat capacities. For 19 oxide and nitride films the median was 0.8 too, but that range was 0.5 to 1.6, and it predicted the changes between one laboratory's films no better than assuming none. In–Zn and In–Ga–Zn oxides read 0.45 to 0.75, and no oxide of Hf or Zr could be checked. Other temperatures are nearly unchecked, and the cold values can be much lower still, as Si₃N₄'s was at 100 K.", "at_300_k_w_per_m_k": 1.07, "along_x_y_and_z_at_300_k_w_per_m_k": [1.14, 1.2, 0.869], "by_temperature_w_per_m_k": {"100 K": 0.463, "150 K": 0.687, "200 K": 0.854, "250 K": 0.978, "300 K": 1.07, "400 K": 1.19, "500 K": 1.26, "600 K": 1.31}}, "dielectric_response": {"method": "Perturbation theory in r²SCAN+rVV10 by our DFT code, on a shifted 2×2×2 mesh, with the ions' part from the harmonic modes at Γ. One soft mode can dominate that part in a cell.", "known_error": "These weren't themselves checked against measurements. In 356 oxide cells both constants were a median 2% above those of a method in VASP, whose static constant erred by about 25% against measured oxides. That one was 1.6 to 1.8 times too high for five of nine films with much La or Zr, and only 0.4 to 0.6 of the four highest measured constants, those of Nb₂O₅, SrTa₂O₆, LaLuO₃ and a bismuth borate.", "electronic_dielectric_constant": 2.45, "static_dielectric_constant": 5.73, "mean_born_charges_e": {"Al": 2.72, "O": -1.7, "Si": 3.13}}, "run_times": ["r²SCAN+rVV10 relaxation, perturbation theory with a field and Allen–Feldman sums in our DFT code (100 atoms): 411 s on 16 vCPUs (AMD EPYC)."]}